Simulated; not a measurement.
{"formula": "Pb2(SeO4)F2", "space_group": "C2/c", "property": "Seebeck coefficient against doping and temperature", "of": {"carriers": "holes"}, "method": {"name": "Boltzmann equation at a constant relaxation time, on r²SCAN's bands with spin–orbit coupling", "program": "The DFT code and BoltzTraP2 26.3.1", "known_error": "In our only tests with gaps over 1 eV in r²SCAN, on three oxides and TiCoSb, whose gaps reach 2.2 eV, it fell short of all 14 measured coefficients, typically by a third. Our checks add no k-points between the lines that a note describes, so a value can occasionally be off by several times what they show, above all where many bands cross near an edge, as in a supercell."}, "notes": ["Each mass is that of one parabolic band with as many holes and the same conductivity or Seebeck coefficient.", "While one sign of carrier conducts, the coefficient depends on how the relaxation time changes with energy, and not on its length. The second set of values has scattering in proportion to the density of states, which in doped crystals missed measurements by more, nearly always falling short, and sometimes had the wrong sign.", "The highest power factor is sought among the dopings of 10¹⁷ to 10²¹ per cm³ that give the coefficient the carriers' own sign, and leave the Fermi level within 0.5 eV of the gap.", "Doping only moves the Fermi level in the static crystal's bands, which is crude at 10²¹ per cm³. Phonon drag and polarons are left out, and whether the crystal can be so doped or so heated isn't calculated.", "The remaining notes are on the crystal's structure and ground state.", "The gap in r²SCAN is typically 20 to 30% too narrow, by our tests.", "With spin–orbit coupling a gap in r²SCAN is usually too narrow, so it needn't be nearer the real one than the gap without."], "caution": "Some of these results are doubtful; see the notes after them.", "values": {"net_doping_per_cm3": [1e+18, 1e+19, 1e+20, 1e+21], "seebeck_coefficient_microvolt_per_K": {"300 K": [598, 400, 202, 40], "600 K": [658, 460, 262, 76], "900 K": [693, 495, 297, 105]}, "seebeck_coefficient_with_scattering_by_density_of_states_microvolt_per_K": {"300 K": [592, 394, 197, 31], "600 K": [648, 450, 251, 60], "900 K": [677, 479, 280, 81]}, "seebeck_coefficient_by_axis_microvolt_per_K": {"best conducting": {"300 K": [598, 399, 202, 39], "600 K": [657, 459, 260, 73], "900 K": [690, 491, 293, 97]}, "second": {"300 K": [598, 400, 202, 40], "600 K": [658, 459, 261, 76], "900 K": [692, 494, 296, 103]}, "third": {"300 K": [null, null, null, 90], "600 K": [null, null, null, 175], "900 K": [846, 648, 450, 259]}}, "conductivity_over_relaxation_time_1e18_per_ohm_m_s": {"300 K": [0.021, 0.21, 2.1, 19], "600 K": [0.02, 0.2, 2.0, 18], "900 K": [0.019, 0.19, 1.9, 17]}, "conductivity_over_relaxation_time_by_axis_1e18_per_ohm_m_s": {"best conducting": {"300 K": [0.035, 0.35, 3.5, 30], "600 K": [0.033, 0.33, 3.3, 29], "900 K": [0.03, 0.3, 3.0, 26]}, "second": {"300 K": [0.029, 0.29, 2.8, 25], "600 K": [0.027, 0.27, 2.7, 24], "900 K": [0.025, 0.25, 2.5, 22]}, "third": {"300 K": [null, null, null, 0.87], "600 K": [null, null, null, 1.1], "900 K": [0.00093, 0.0093, 0.098, 1.6]}}, "fermi_level_below_the_valence_band_top_eV": {"300 K": [-0.13, -0.07, 0.0, 0.17], "600 K": [-0.29, -0.17, -0.04, 0.16], "900 K": [-0.47, -0.29, -0.11, 0.15]}, "conductivity_mass_in_electron_masses": {"300 K": [1.3, 1.3, 1.3, 1.5], "600 K": [1.4, 1.4, 1.4, 1.6], "900 K": [1.5, 1.5, 1.5, 1.7]}, "seebeck_mass_in_electron_masses": {"300 K": [2.2, 2.2, 2.1, 1.3], "600 K": [1.8, 1.8, 1.7, 1.3], "900 K": [1.6, 1.6, 1.5, 1.3]}, "highest_power_factor_over_relaxation_time_1e10_W_per_m_K2_s": {"300 K": 8.9, "600 K": 17, "900 K": 23}, "doping_at_that_power_factor_per_cm3": {"300 K": 1e+20, "600 K": 3e+20, "900 K": 4e+20}, "seebeck_coefficient_at_that_power_factor_microvolt_per_K": {"300 K": 170, "600 K": 171, "900 K": 176}, "gap_of_these_bands_eV": 3.5}, "structure": {"cell": {"a": 14.172, "b": 4.613, "c": 8.825, "beta": 108.74}, "sites": [["Pb", "8f", 0.1606, 0.0108, 0.0781], ["Se", "4e", 0, 0.4592, 0.25], ["O", "8f", 0.0072, 0.2448, 0.4043], ["O", "8f", 0.1016, 0.3431, 0.7922], ["F", "8f", 0.2472, 0.4508, 0.6198]], "relaxed_in": "r²SCAN", "starting_structure": "a calculated one from the Open Quantum Materials Database"}, "ground_state": {"method": "r²SCAN", "program": "dft", "energy_above_hull_meV_per_atom": 0, "magnetic_order": "none"}, "notes_on_the_results": {"notes": ["The bands have a gap of 3.50 eV, against a gap of 3.72 eV without spin–orbit coupling.", "Within 0.3 eV of their top, the valence bands have maxima at the zone-boundary point k = (0.5, 0.5, 0) (one valley). Here k is in the reciprocal axes of the conventional cell. Valleys with a barrier of under 15 meV between them count as one. Where two bands cross, the interpolation can make the crossing look like a valley.", "The sums count the calculated bands' states within 1.2 eV of the band edges, with BoltzTraP2's limit on the Fermi function's argument (fd._FD_XMAX) set to 60. For the second set, our script finds the mean squared velocity at each energy in bins of 0.005 meV, on up to eight randomly shifted k-meshes.", "BoltzTraP2 interpolated the bands from 2,504 k-points that symmetry leaves distinct, and misses further points near the edges by about 1 meV. The crystal's lattice planes lie up to 8.4 Å apart, so each k-point near a band edge was put on a line of 16 across the zone, at right angles to those planes. As a check, the sums were repeated with lines of half as many, and with a Fourier series that is smoother from one line to the next, each time with other random shifts. That changes the given tables of Seebeck coefficients and conductivities by 4% or less, with a coefficient's size taken as at least 86 μV/K and at most 500. Any that it changes by over 5%, or doesn't give, is null, as is an axis's coefficient wherever its conductivity is. So is any mass or power factor that rests on one, or itself changes by over 10%, or whose best doping isn't settled.", "The values without an axis are for grains of all orientations side by side. In so low a symmetry the axes are the conductivity's principal ones, which are found anew at each doping and temperature. It can conduct under 5% as well along the third as it does at best, so the coefficient there is of little use."]}, "run_times": {"this_property": ["r²SCAN+SOC single point with band energies, 3 runs (18 atoms, 36 k-points): from 17 s (bands at 13 k-points) to 2.4 min (bands at 236 k-points) on 16 vCPUs (Intel Xeon), summing to 3.5 min.", "r²SCAN+SOC single point with band energies, 10 runs (18 atoms, 36 k-points): from 66 s to 3.1 min (both of those: bands at 225 k-points) on 16 vCPUs (Intel Xeon), summing to 21 min.", "BoltzTraP2, band interpolation and Boltzmann transport, 3 runs (18 atoms, 9 bands): from 23 s (1,264 irreducible k-points) to 49 s (2,504 irreducible k-points) on 4 vCPUs (AMD EPYC), summing to 2.0 min.", "BoltzTraP2, band interpolation and search for valleys (18 atoms, 9 bands, 255 irreducible k-points): 2 s on 4 vCPUs (AMD EPYC).", "Together these used 6.7 vCPU-hours."]}}